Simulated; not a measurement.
{"formula": "ZrO2", "space_group": "Pca2_1", "property": "point defect", "of": {"defect": "Sc on Zr's site"}, "method": {"name": "HSE06 supercell at one k-point, with the atoms relaxed from where r²SCAN left them after a search in PBEsol, and corrected for its size, with r²SCAN's changes of energy in a larger supercell of 192 atoms", "program": "VASP 6.6.1, with our DFT code for the band gap and the permittivities, and pydefect 0.10.1 for the correction", "known_error": "Only two deep acceptors' levels were checked, which were 0.06 and 0.13 eV deeper than measured; those tests had no larger supercell and no relaxation in the hybrid."}, "notes": ["Charges from +1 to −1 were calculated, in a supercell of 96 atoms whose images lie 10.6 Å apart. There, at one mean-value k-point, away from Γ, VASP relaxed 25 defect structures with PBEsol, and then, with r²SCAN, the best at each charge that the defect held. A relaxation stops, often at its first step in the second functional, once it is predicted to gain under 4 meV more in the first or 8 meV in the second, and that gain is counted. One that runs out of steps may have up to 50 meV left. The size correction (after Kumagai and Oba) uses a static permittivity of 22 to 28 by axis.", "Where Sc has a partly filled d or f shell, its levels are less sure, since its starting structures and spins are r²SCAN's, and a hybrid too can misplace such a shell.", "This Sc has no valence electron left to give once the defect's charge is −1, so at +1 the further holes are on the host's atoms, some of which may have formed a new bond. Only the nearest neighbours are listed, so longer bonds may be left out.", "The remaining notes are on the crystal's structure and ground state.", "The gap in r²SCAN is typically 20 to 30% too narrow, by our tests."], "caution": "Some of these results are doubtful; see the notes after them.", "values": {"host_band_gap_eV": 5.51, "stable_charges": [1, -1], "transition_levels": [{"charges": "+1/-1", "above_valence_band_eV": 1.07, "below_conduction_band_eV": 4.43}]}, "structure": {"cell": {"a": 5.287, "b": 5.073, "c": 5.098}, "sites": [["Zr", "4a", 0.0306, 0.2336, 0], ["O", "4a", 0.1342, 0.4323, 0.3582], ["O", "4a", 0.2294, 0.9637, 0.7512]], "relaxed_in": "r²SCAN", "starting_structure": "a calculated one from the Materials Project"}, "ground_state": {"method": "r²SCAN", "program": "our DFT code", "energy_above_hull_meV_per_atom": 17, "magnetic_order": "none"}, "notes_on_the_results": {"notes": ["VASP then relaxed the perfect cell and four of the defect's structures in HSE06, on the same lattice. The perfect cell's atoms moved by up to 0.02 Å, which gained 0.04 eV, and the defect's structures were given the same moves beforehand. The valence-band top is the perfect cell's highest level, moved by r²SCAN's step from its k-point to the true top. The gap of 5.51 eV is HSE06's by our DFT code on r²SCAN's structure, plus the 0.01 eV by which relaxing widened it at the cell's k-point.", "With r²SCAN, VASP also relaxed the states that are stable or nearly so in a larger supercell, of 192 atoms whose images lie 14.4 Å apart, and corrected them likewise. That changed their energies by −0.02 eV at +1, +0.01 eV at 0 and +0.01 eV at −1. HSE06 wasn't run in that cell, and its energies at those charges are given the same changes.", "As the Fermi level rises through the gap, the defect's charge goes from +1 to −1. (+1/−1) lies 1.07 eV above the valence-band top and 4.43 eV below the conduction-band bottom. It takes more than one electron at once (negative U), and there the charge 0 lies 0.32 eV higher.", "Counting from the valence-band top, the study from r²SCAN's energies, in HSE06's gap of 5.50 eV on r²SCAN's structure, has (+1/−1) at 0.94 eV.", "At a charge of −1, it has 7 O at 2.07 to 2.37 Å, where Zr had 7 O at 2.04 to 2.29 Å. At a charge of +1, it has 7 O at 2.02 to 2.28 Å, where Zr had 7 O at 2.04 to 2.29 Å, and lies 0.3 Å off the site, and one O atom has moved 0.9 Å off its site.", "The defect's own relaxation in HSE06 gained 0.03 eV at +1, 0.48 eV at 0 and 0.01 eV at −1.", "The following capture's numbers are only for information, and aren't settled, since one of its two states isn't counted as stable. At a charge of 0 the defect can capture an electron from the conduction-band bottom, which frees 4.75 eV. The atoms then move, by 2.4 amu^½ Å in mass-weighted distance, and give 1.28 eV to phonons, so the emission peaks at 3.48 eV. Of that relaxation, 0.32 eV is the correction for the cell's size, mostly for the ions' polarisation beyond it. The motion and its forces are only those within the cell. By the forces that set off that motion, the phonons' mean energy is 54 meV, and so the Huang–Rhys factor is 24. That makes the band 0.62 eV wide at half its height in the cold, and 0.70 eV at 300 K. The two states' parabolas cross 2.4 eV up, which is the classical barrier to capture without light. Any error in HSE06's gap passes into these energies. This capture is at the level (0/−1), 0.75 eV above the valence-band top and 4.75 eV below the conduction-band bottom. That isn't among the levels above, since the state at a charge of 0 misses being stable by 0.32 eV where it comes nearest. In that state, with one unpaired electron and 73% of the atoms' spin on one O, it has 7 O at 2.11 to 2.35 Å, where Zr had 7 O at 2.04 to 2.29 Å.", "HSE06 often makes so wide a gap too narrow, by a few tenths of an eV or, in the widest, by over 2 eV, so levels may lie further from one edge or both than is given, and one just inside the true gap may be missed.", "The remaining notes are on the crystal's structure and ground state.", "The crystal lies 17 meV per atom above another structure of this formula, a measured one (COD 2300296) in space group P2_1/c."]}, "run_times": {"this_property": ["Our DFT code, r²SCAN single point (12 atoms, 72 k-points): 4 s on 4 vCPUs (AMD EPYC).", "Our DFT code, HSE06 single point with band energies (12 atoms, 36 k-points, bands at 8 k-points): 55 s on 16 vCPUs (Intel Xeon).", "Our DFT code, r²SCAN single point with band energies (12 atoms, 128 k-points, bands at 4 k-points): 6 s on 4 vCPUs (AMD EPYC).", "Our DFT code, r²SCAN DFPT Γ-point phonons, permittivity and Born charges with their ground state (12 atoms, 72 k-points, further k-points of its own for the field's response): 13 s on 16 vCPUs (AMD EPYC).", "pydefect, finite-size charge corrections, 40 runs: 2 to 6 s each on 4 vCPUs (AMD EPYC), summing to 1.7 min.", "Its runs, timed or not, include those on the perfect crystal, and the semilocal search for the defect's structures."]}}